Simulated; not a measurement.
{"formula": "La3SiBr3", "space_group": "I4_132", "property": "orbital make-up of the electronic states", "method": {"name": "r²SCAN+rVV10, with Löwdin's projections of the states", "program": "our DFT code", "known_error": "In our tests on 61 crystals, our DFT code and VASP agreed within 0.05 eV on a centre and 1 point on a share nine times in ten, but another choice of orbitals often changes a share by 10 to 60% of itself, and typically moves a centre by 0.1 eV, or by 0.3 for an early metal's d and 0.7 for a metal's p."}, "notes": ["Our DFT code projects the states on free atoms' orbitals, made orthogonal by Löwdin's method, and our own script averages over energy, so counts and shares are approximate.", "A shell's centre is the mean energy of the middle 80% of its filled states, over all its element's atoms, and its marks are the means around their 10% and 90% points. Its count includes its share of the bonds, so a formally empty shell has one too.", "Energies are from the Fermi level, and states are counted down to −12 eV, or −17 for La 5d, Si 3p and Br 4p. A shell may have gaps between its marks, so its centre is a mean and needn't be a level. Weight in a distant band can pull a mark far out, and the centre too.", "Densities of states are of both spins, and are converged to about 5%, except beside narrow peaks and in dips. Those at the Fermi level are averaged over about 0.1 eV, so beside a steep edge they take in its tail.", "The rest of the states lies in shells that aren't named, such as most elements' outer s, or in no orbital, as between the atoms. Most metals' empty p shells aren't projected on, so their neighbours' counts and shares take in part of that weight.", "The d shell of La is wide enough to take in part of the neighbours' states, so its weight in the filled states and at the Fermi level can be too high.", "The f shell of La is empty in the free atom, so its count is mixed in from other states, and its weight in the filled states and at the Fermi level depends much on the projection.", "These states are calculated without spin–orbit coupling, which would split Br 4p."], "structure": {"cell": {"a": 12.17}, "sites": [["La", "24g", 0.125, 0.1163, 0.3663], ["Si", "8a", 0.125, 0.125, 0.125], ["Br", "24h", 0.125, 0.3821, 0.8679]], "relaxed_in": "r²SCAN+rVV10", "starting_structure": "a measured one from the Crystallography Open Database"}, "values": {"filled_shells": {"La 5d": {"electrons_per_atom": 2.0, "centre_eV": -2.62, "lower_mark_eV": -6.4, "upper_mark_eV": -0.3}, "La 4f": {"electrons_per_atom": 0.1, "centre_eV": -2.5, "lower_mark_eV": -5.7, "upper_mark_eV": -0.3}, "Si 3p": {"electrons_per_atom": 2.9, "centre_eV": -1.76, "lower_mark_eV": -2.1, "upper_mark_eV": -1.4}, "Br 4p": {"electrons_per_atom": 5.3, "centre_eV": -5.48, "lower_mark_eV": -6.1, "upper_mark_eV": -4.9}}, "states_at_the_fermi_level_per_eV_per_atom": 0.39, "mean_states_per_eV_per_atom_in_ranges_from_the_fermi_level": {"−1.5 to 0 eV": 0.3, "−0.3 to 0 eV": 0.28, "0 to 0.3 eV": 0.36, "0 to 1.5 eV": 0.87}, "shares_at_the_fermi_level_percent": {"La 5d": 80, "La 4f": 10, "Br 4p": 3, "Si 3p": 2, "the rest": 4}, "states_at_the_fermi_level_per_eV_per_atom_of_its_element": {"La 5d": 0.73, "La 4f": 0.094, "Si 3p": 0.064, "Br 4p": 0.029}}, "ground_state": {"method": "r²SCAN+rVV10", "program": "our DFT code", "energy_above_hull_meV_per_atom": 0, "magnetic_order": "none"}, "notes_on_the_results": {"notes": ["Within 1.5 eV of the Fermi level the density of states, per eV and atom and averaged over about 0.1 eV, is highest (3.30) at the upper end of that range. Unaveraged, it is under 0.002, as in a gap or a very light band, from about −1.33 to −1.08 eV."]}, "run_times": {"this_property": ["Our DFT code, r²SCAN+rVV10 single point with density of states (28 atoms, 4×4×4 k-mesh, 8×8×8 k-mesh for the density of states): 95 s on 16 vCPUs (AMD EPYC)."]}}